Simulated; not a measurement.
{"formula": "HfNbIn2", "space_group": "P4/mmm", "property": "optical response and colour of a metal", "method": {"name": "r²SCAN", "program": "dft", "known_error": "In our tests on 21 metals, its reflectance near 633 nm missed the measured one by 4 percentage points in the median, but by 19 to 28 in copper, TiN and AuAl₂, and in an earlier test by 38 in VN."}, "notes": ["The spectrum is that of independent particles, without local fields or spin–orbit coupling. The free electrons' damping isn't calculated, but taken as 0.1 eV. The transitions between bands are smeared by 0.1 eV, and their lifetimes, which would smooth peaks and dips, are left out.", "A reflectance is a flat surface's at normal incidence, and the colour is that of its mirror reflection in daylight. They and ε are means over polarisations. The film is free-standing and has that mean ε, and the sunlight is AM1.5G. The sphere is far smaller than the wavelength, and a value for a range is a mean over photon energy. The dip is the lowest clear local minimum from 390 to 750 nm, and its place is only rough.", "The lowest plasmon is taken as the first energy at which ε₁ rises through zero with an ε₂ under 2, or under 5 if that zero is sharp. The strongest peak of energy loss can lie far higher. Over 8 eV ε₁ often grazes zero, so the plasmon can be many eV wide, and another zero could have counted. Its energy hasn't been tested against measurement."], "structure": {"cell": {"a": 4.245, "c": 4.508}, "sites": [["Hf", "1a", 0, 0, 0], ["Nb", "1c", 0.5, 0.5, 0], ["In", "2e", 0, 0.5, 0.5]], "relaxed_in": "r²SCAN", "starting_structure": "a calculated one from the Alexandria database"}, "values": {"unscreened_plasma_energy_of_free_electrons_eV": 4.68, "least_unscreened_plasma_energy_over_polarisations_eV": 4.26, "polarisation_of_plasmon_and_onset": "across c", "lowest_plasmon_eV": 14.47, "interband_onset_eV": null, "reflectance_percent": {"450 nm": 42, "550 nm": 46, "633 nm": 50, "650 nm": 50}, "permittivity_at_633_nm": {"ε1": 0.85, "ε2": 17}, "dip_in_reflectance": {"wavelength_nm": 450, "reflectance_percent": 42}, "interband_ε2": {"0.5 eV": 42, "0.75 eV": 54, "1 eV": 30, "1.25 eV": 21, "1.5 eV": 17, "2 eV": 16, "3 eV": 14, "5 eV": 12}, "colour_CIELAB": {"L*": 74, "a*": 3, "b*": 4, "C*": 5}, "sunlight_absorbed_by_an_opaque_piece_percent": 45, "daylight_through_a_10_nm_film_percent": 30, "width_of_hyperbolic_range_eV": 0.0, "absorption_of_a_small_sphere_in_water_um2_per_um3": {"400 to 700 nm": 15, "700 to 1350 nm": 6.9}, "mean_interband_ε2_from_800_to_2500_nm": 33}, "ground_state": {"method": "r²SCAN", "program": "dft", "energy_above_hull_meV_per_atom": 30, "magnetic_order": "none"}, "notes_on_the_results": {"notes": ["The free electrons' plasma energy is 4.68 eV (4.9 across c and 4.3 along c). The plasmon is given for light polarised across c, where the crystal conducts best. That polarisation's ε₁ first rises through zero at 1.75 eV, but with an ε₂ of 20 that is too damped to count as a plasmon. The lowest zero that is sharp, or has little loss, is the plasmon at 14.47 eV.", "Up to 8 eV, the mean ε₂ of the transitions between bands has local peaks of 54 at 0.7 eV and 17 at 3.5 eV. For light polarised across c, the ε₂ of the transitions between bands is already over 1 at 0.3 eV, the lowest energy that is looked at, so no onset is given. A clear window, in which it stays under 1 just above the plasmon, is looked for only where the plasmon lies under 5 eV.", "At 633 nm, by axis, ε is −0.94 + 19i across c and 4.4 + 14i along c. Depending on the polarisation, it reflects 53% across c and 44% along c, a contrast of 10 points by the unrounded values.", "The absorption of a small sphere of it in water has no strong, clear peak between 0.5 and 5 eV, but rises to 41 μm² per μm³ by 5 eV. The sphere's plasmon needs ε₁ near −3.5 and a small ε₂.", "From 4.46 eV to 5.69 eV, ε₁ is negative for one polarisation and positive for another, and that is the widest of several such stretches. But to count as hyperbolic it has to be larger in size than ε₂ in both, and no such range is 0.05 eV wide. Within that stretch it comes nearest at 4.81 eV, where ε is −2.8 + 14i across c and 2.3 + 11i along c."]}, "run_times": {"this_property": ["r²SCAN single point with independent-particle optics (4 atoms, 686 k-points, 68 bands, k·p interpolation between the k-points): 40 s on 4 vCPUs (AMD EPYC)."]}}